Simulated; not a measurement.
{"formula": "Sc6NiCu", "space_group": "I4/mmm", "property": "relaxed structure and formation energy", "method": {"name": "r²SCAN", "program": "dft", "known_error": "On alloys and other crystals with few anions or none in our tests, it missed measured formation enthalpies by 0.05 eV per atom and volumes by 1.5% on average. Its competing phases and elements may have used any of our builds. Put on one zero, their energies agreed within 0.13 meV per atom in nine of ten, but about one magnetic run in fifty ended in another state."}, "notes": ["A learned potential took the relaxation's first steps, and DFT finished it. No distortion of lower symmetry was looked for, except any that an order of spins or orbitals brings, so the crystal may be unstable against one.", "The hull is built from a list of measured and predicted phases of these elements, in the same method. Most of those were relaxed by a learned potential and then loosely by DFT, which in a few left the potential's cell as it was.", "In our tests the cohesive energies of 22 transition metals missed by 0.4 eV per atom on average, and a compound carries its elements' errors in proportion.", "The states at the Fermi level are averaged over about 0.1 eV.", "A label such as Sc1 counts that element's sites, in the structure's order.", "The formation energy is relative to hcp Sc (ferromagnetic in r²SCAN, unlike the real metal; the moments lower that metal by about 40 meV per Sc atom), ferromagnetic fcc Ni and fcc Cu.", "Our list of phases has no other structure of this formula, so none was compared.", "r²SCAN can give a metal moments that are too large, or that the real one lacks, and can choose the wrong order."], "caution": "Some of these results are doubtful; see the notes after them.", "structure": {"cell": {"a": 4.565, "c": 15.983}, "sites": [["Sc", "4e", 0, 0, 0.2498], ["Sc", "8g", 0, 0.5, 0.0971], ["Ni", "2a", 0, 0, 0], ["Cu", "2b", 0, 0, 0.5]], "relaxed_in": "r²SCAN", "before_relaxation": {"source": "a calculated one from the Alexandria database", "space_group": "I4/mmm", "cell": {"a": 4.591, "c": 15.758}, "sites": [["Sc", "4e", 0, 0, 0.2502], ["Sc", "8g", 0, 0.5, 0.099], ["Ni", "2a", 0, 0, 0], ["Cu", "2b", 0, 0, 0.5]]}}, "values": {"formation_energy_eV_per_atom": -0.137, "energy_above_hull_meV_per_atom": 68, "cohesive_energy_eV_per_atom": 4.23, "band_gap_eV": 0.0, "states_at_fermi_level_per_eV_per_atom": 0.79, "unenhanced_sommerfeld_coefficient_mJ_per_K2_per_mol_of_atoms": 1.87, "density_g_per_cm3": 3.91, "volume_Å3_per_atom": 20.82, "magnetic_order": "antiferromagnetic", "kind_of_order_is_decided_in_this_method": false, "net_moment_μB_per_formula_unit": 0.0, "dimensions_of_bonding": 3, "is_polar": false, "nearest_neighbours_Å": {"Sc–Cu": 2.76, "Sc–Ni": 2.76, "Sc–Sc": 3.11}, "neighbours": {"Sc1": "12 Sc (4 at 3.23, 4 at 3.34 and 4 at 3.35 Å) [cuboctahedron]", "Sc2": "2 Ni at 2.76 Å, 2 Cu at 2.76 Å and 9 Sc at 3.11 to 3.35 Å", "Ni": "8 Sc at 2.76 Å [cube]", "Cu": "8 Sc at 2.76 Å [cube]"}, "shortest_distances_of_other_pairs_Å": {"Ni–Cu": 3.23}, "lowest_mixture_of_other_formulas": [{"formula": "Sc3Ni", "space_group": "Pnma", "share_of_atoms": 0.5, "formation_energy_eV_per_atom": -0.257, "structure_is_by_analogy": true}, {"formula": "Sc2Cu", "space_group": "Pnma", "share_of_atoms": 0.375, "formation_energy_eV_per_atom": -0.205, "structure_is_by_analogy": true}, {"formula": "Sc", "share_of_atoms": 0.125}], "energy_above_that_mixture_meV_per_atom": 68}, "notes_on_the_results": {"notes": ["The magnetic order is undecided, since the lowest states are too close to rank with confidence."]}, "run_times": {"relaxation_and_ground_state": ["The learned potential PET-OMat, first guess at the structure, which DFT may not use (8 atoms): 9 s on 4 vCPUs (AMD EPYC).", "r²SCAN single point, 8 runs: from 9 s (8 atoms, 243 k-points, light settings) to 48 s (16 atoms, 128 k-points, spin-polarised, light settings) on 4 vCPUs, summing to 3.0 min.", "r²SCAN single point, 7 runs (spin-polarised): from 20 s (16 atoms, 256 k-points) to 2.8 min (32 atoms, 108 k-points, light settings) on 16 vCPUs (AMD EPYC), summing to 6.8 min.", "r²SCAN relaxation, 3 runs (spin-polarised): from 16 s (8 atoms, 243 k-points, 5 steps) to 5.1 min (32 atoms, 72 k-points, 7 steps) on 16 vCPUs (AMD EPYC), summing to 5.7 min.", "r²SCAN single point, 2 runs (spin-polarised, light settings): 98 s (16 atoms, 128 k-points) and 2.0 min (8 atoms, 243 k-points) on 4 vCPUs.", "r²SCAN single point with band energies (16 atoms, 256 k-points, bands at 85 k-points, spin-polarised): 37 s on 16 vCPUs (AMD EPYC).", "Together these used 3.9 vCPU-hours."]}}